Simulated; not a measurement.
{"formula": "SrSe3", "space_group": "P-42_1m", "property": "band gap", "method": {"name": "HSE06, without phonons or spin–orbit coupling, but for the values that name the coupling", "program": "dft", "known_error": "In our tests on 150 semiconductors to which it gave 1 to 4 eV, HSE06 missed the measured gap by 0.3 eV on average, and was up to about 1 eV too narrow in ionic ones."}, "notes": ["HSE06's band edges were sought on its k-mesh, at points where the ground state's bands lie at or near their edges, and where its own levels pointed to a narrower gap. So a place that symmetry doesn't fix is usually taken from those bands, and is only rough.", "Coordinates of k are in the reciprocal axes of the conventional cell."], "caution": "The crystal's structure or ground state is in some doubt; see the notes after the results.", "values": {"band_gap_eV": 1.96, "gap_type": "indirect", "valence_top_at": "near k = (0.15, 0.15, 0.11)", "conduction_bottom_at": "Γ", "least_direct_gap_eV": 2.04, "least_direct_gap_at": "Γ", "band_gap_with_spin_orbit_eV": 1.94}, "structure": {"cell": {"a": 7.146, "c": 4.016}, "sites": [["Sr", "2a", 0, 0, 0], ["Se", "2c", 0, 0.5, 0.1587], ["Se", "4e", 0.1972, 0.6972, 0.4877]], "relaxed_in": "r²SCAN+rVV10", "starting_structure": "a calculated one from the Alexandria database"}, "ground_state": {"method": "r²SCAN+rVV10", "program": "dft", "energy_above_hull_meV_per_atom": 32, "band_gap_eV": 1.38, "magnetic_order": "none"}, "notes_on_the_results": {"notes": ["At their nearest, the two edges' k-points lie 0.26 Å⁻¹ apart.", "The gap with spin–orbit coupling is HSE06's, less the 0.02 eV that the coupling takes from the gap in r²SCAN on this structure.", "The remaining notes are on the crystal's structure and ground state.", "Learned potentials relaxed some other structures of this formula and put them higher, and DFT didn't calculate them, so one may still be lower."]}, "run_times": {"this_property": ["HSE06 single point with band energies (8 atoms, 108 k-points, bands at 5 k-points): 63 s on 16 vCPUs (AMD EPYC).", "r²SCAN single point, 2 runs (8 atoms): 12 s (48 k-points) and 13 s (180 k-points) on 4 vCPUs (AMD EPYC).", "r²SCAN single point with band energies, 3 runs (8 atoms, 48 k-points): from 10 s (bands at 11 k-points) to 22 s (bands at 48 k-points) on 4 vCPUs (AMD EPYC), summing to 47 s.", "r²SCAN+SOC single point with band energies (8 atoms, 48 k-points, with a search for the band edges over many further k-points): 46 s on 16 vCPUs (AMD EPYC).", "Together these used 34 vCPU-minutes.", "Of these, the runs added for a study of the band edges with spin–orbit coupling (methods run: r²SCAN, r²SCAN+SOC) used 17 vCPU-minutes.", "A calculation may also rest on runs that weren't added for it."]}}